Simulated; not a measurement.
{"formula": "Li6O(AsO4)Br", "space_group": "F-43m", "property": "effective masses", "method": {"name": "r²SCAN without spin–orbit coupling or phonons, as the bare bands' conductivity masses, averaged over each edge's carriers at 300 K", "program": "The DFT code and BoltzTraP2 26.3.1", "known_error": "We have no test on bands as narrow as its holes', whose masses depend strongly on the functional, and whose real carriers often hop as small polarons, while in our tests the electrons' masses of 12 semiconductors were 8% off HSE06's."}, "notes": ["The distance to the next band is the least at one k-point, among the states within 0.1 eV of the edge.", "Spin–orbit coupling splits a degenerate valence top, and in our tests on nine cubic crystals made the holes' density-of-states mass 1.8 times lighter.", "The remaining notes are on the crystal's structure and ground state.", "The gap in r²SCAN is typically 20 to 30% too narrow, by our tests."], "structure": {"cell": {"a": 8.43}, "sites": [["Li", "24f", 0.2334, 0, 0], ["As", "4c", 0.25, 0.25, 0.25], ["O", "4a", 0, 0, 0], ["O", "16e", 0.3657, 0.3657, 0.3657], ["Br", "4d", 0.75, 0.75, 0.75]], "relaxed_in": "r²SCAN", "starting_structure": "a calculated one, made by putting other elements into a structure from the Materials Project or the Crystallography Open Database and relaxing it with the learned potential PET-OMat"}, "values": {"electron_mass_mₑ": 0.55, "electron_density_of_states_mass_mₑ": 0.54, "effective_density_of_conduction_states_at_300_K_per_cm3": 1e+19, "conduction_bottom_at": "Γ", "distance_to_the_next_conduction_band_eV": 2.71, "hole_mass_mₑ": 26, "hole_density_of_states_mass_mₑ": 34, "effective_density_of_valence_states_at_300_K_per_cm3": 5e+21, "valence_top_at": "Γ", "distance_to_the_next_valence_band_eV": 0.0}, "ground_state": {"method": "r²SCAN", "program": "dft", "energy_above_hull_meV_per_atom": 10, "magnetic_order": "none"}, "notes_on_the_results": {"notes": ["Three bands meet at the valence top, to within 5 meV."]}, "run_times": {"this_property": ["r²SCAN single point with band energies, 3 runs (13 atoms, 4×4×4 k-mesh): from 7 s (bands at 20 k-points) to 13 s (bands at 58 k-points) on 4 vCPUs (Intel Xeon), summing to 31 s.", "r²SCAN single point with band energies, 2 runs (13 atoms, 4×4×4 k-mesh, bands at 320 k-points): 9 to 14 s each on 16 vCPUs (Intel Xeon).", "BoltzTraP2, band interpolation and Boltzmann transport (13 atoms, 4 bands, 78 irreducible k-points): 4 s on 4 vCPUs (AMD EPYC).", "Together these used 8.5 vCPU-minutes."]}}